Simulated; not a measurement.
{"formula": "ZrCoIrZn", "space_group": "F-43m", "property": "orbital make-up of the electronic states", "method": {"name": "r²SCAN, with Löwdin's projections of the states", "program": "our DFT code", "known_error": "In our tests on 61 crystals, our DFT code and VASP agreed within 0.05 eV on a centre and 1 point on a share nine times in ten, but another choice of orbitals often changes a share by 10 to 60% of itself, and typically moves a centre by 0.1 eV, or by 0.3 for an early metal's d and 0.7 for a metal's p."}, "notes": ["Our DFT code projects the states on free atoms' orbitals, made orthogonal by Löwdin's method, and our own script averages over energy, so counts and shares are approximate.", "A shell's centre is the mean energy of the middle 80% of its filled states, over all its element's atoms, and its marks are the means around their 10% and 90% points. Its count includes its share of the bonds, so a formally empty shell has one too.", "In our tests against measurement (in arXiv:1505.05245 and arXiv:2007.11150), r²SCAN put the d states of Zn and Cd 1.6 to 3.2 eV too high.", "Energies are from the Fermi level, and states are counted down to −12 eV, or −17 for Zr 4d and Zn 3d. A shell may have gaps between its marks, so its centre is a mean and needn't be a level. Weight in a distant band can pull a mark far out, and the centre too.", "Densities of states are of both spins, and are converged to about 5%, except beside narrow peaks and in dips. Those at the Fermi level are averaged over about 0.1 eV, so beside a steep edge they take in its tail.", "The rest of the states lies in shells that aren't named, such as most elements' outer s, or in no orbital, as between the atoms. Most metals' empty p shells aren't projected on, so their neighbours' counts and shares take in part of that weight.", "These states are calculated without spin–orbit coupling, which would split Ir 5d.", "The remaining notes are on the crystal's structure and ground state.", "r²SCAN puts the magnetic metals Cr, Fe and Co too low in energy beside many of their compounds, so one that has been made can seem unstable, most of all where that element is among its competing phases.", "r²SCAN can give a metal moments that are too large, or that the real one lacks, and can choose the wrong order."], "caution": "The crystal's structure or ground state is in some doubt; see the notes after the results.", "values": {"filled_shells": {"Zr 4d": {"electrons_per_atom": 3.3, "centre_eV": -2.73, "lower_mark_eV": -5.4, "upper_mark_eV": -0.6}, "Co 3d": {"electrons_per_atom": 7.9, "centre_eV": -1.75, "lower_mark_eV": -3.4, "upper_mark_eV": -0.6}, "Ir 5d": {"electrons_per_atom": 8.2, "centre_eV": -2.79, "lower_mark_eV": -4.7, "upper_mark_eV": -1.2}, "Zn 3d": {"electrons_per_atom": 10.0, "centre_eV": -6.93, "lower_mark_eV": -7.1, "upper_mark_eV": -6.4}}, "states_at_the_fermi_level_per_eV_per_atom": 0.35, "mean_states_per_eV_per_atom_in_ranges_from_the_fermi_level": {"−1.5 to 0 eV": 1.01, "−0.3 to 0 eV": 0.38, "0 to 0.3 eV": 0.32, "0 to 1.5 eV": 0.36}, "shares_at_the_fermi_level_percent": {"Co 3d": 27, "Zr 4d": 25, "Ir 5d": 16, "Zn 3d": 1, "the rest": 32}, "states_at_the_fermi_level_per_eV_per_atom_of_its_element": {"Zr 4d": 0.35, "Co 3d": 0.38, "Ir 5d": 0.22, "Zn 3d": 0.01}}, "structure": {"cell": {"a": 6.21}, "sites": [["Zr", "4a", 0, 0, 0], ["Co", "4c", 0.25, 0.25, 0.25], ["Ir", "4d", 0.75, 0.75, 0.75], ["Zn", "4b", 0.5, 0.5, 0.5]], "relaxed_in": "r²SCAN", "starting_structure": "a calculated one from the Open Quantum Materials Database"}, "ground_state": {"method": "r²SCAN", "program": "our DFT code", "energy_above_hull_meV_per_atom": 122, "magnetic_order": "antiferromagnetic"}, "notes_on_the_results": {"notes": ["Within 1.5 eV of the Fermi level the density of states, per eV and atom and averaged over about 0.1 eV, is highest (1.79) at −0.95 eV. Within 1.5 eV of the Fermi level it is lowest (0.22) at +1.30 eV.", "The remaining notes are on the crystal's structure and ground state.", "In its magnetic order, a distortion strains the crystal by up to 1.3%, which is averaged out in the structure that is given."]}, "run_times": {"this_property": ["Our DFT code, r²SCAN single point with density of states (16 atoms, 7×7×7 k-mesh, 12×12×12 k-mesh for the density of states, spin-polarised): 2.6 min on 16 vCPUs (Intel Xeon)."]}}